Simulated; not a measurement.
{"subject": "Diffusion of one Zr adatom on Au(111)", "series": ["Adatoms on Au(111), in which the adatom changes", "Zr adatoms on metals' close-packed faces, in which the substrate's metal changes"], "substrate": "The cell has Au₆₄ and one adatom, in 11.60 × 11.60 Å at 60°, and is 22.6 Å high. It was cut from the fcc crystal (a = 4.101 Å in r²SCAN+rVV10), with close-packed rows along x, and its lowest 32 atoms are held. The clean slab was relaxed in each semilocal method, also from one random shake, which found nothing lower by over 0.02 eV. No other reconstruction was tried, whatever the real face does.", "method": {"r²SCAN+rVV10": "Plane-wave PAW in the DFT code, with a cutoff of 450 eV (the middle of a smooth one), 3 × 3 k-points centred on Γ, Gaussian smearing of 0.15 eV extrapolated to zero, and a dipole correction. Spin is collinear, with a free moment. Each site and saddle is converged to 0.03 eV/Å on DFT's own forces, and each saddle's DFT curvature along its path is negative or nearly zero, unless a doubt says otherwise. Forces had an SCF tolerance of 1e-6 eV an atom, which is looser than the default. Each energy had the default, and the program's search for lower electronic states.", "PBEsol": "Converged in the same way at its own lattice constant (-0.4%), with a cutoff of 420 eV. Its points began at r²SCAN+rVV10's, and it had no search of its own for other sites or paths.", "RPBE": "Converged in the same way at its own lattice constant (+2.4%), with a cutoff of 420 eV. Its points began at r²SCAN+rVV10's, and it had no search of its own for other sites or paths.", "search": "The learned potential PET-MAD-S v1.6.0 and then PET-OMAD-S v1.0.0, corrected to this case's 23 r²SCAN+rVV10 points, proposed the structures. From 6 unlike places it found 2 sites and traced 1 path between sites, and 4 exchanges with one surface atom, of which DFT followed the lowest if it came within about 0.6 eV of the hops. Every energy here is DFT's, but which sites a saddle joins, and the stability of each point in other directions, rest on that corrected potential.", "left_out": "The energies have no zero-point or thermal part, and no spin–orbit coupling. The cell is neutral, and the surface has no defects but those named."}, "known_errors": ["Against 87 measured barriers on flat faces, mostly of metals, r²SCAN+rVV10's median error is 26% (0.08 eV), more often too high than too low, which misses our mark of 20%. Between cases that share an adatom or a substrate and differ by over 0.1 eV, it has the right order in 169 of 186 pairs, with a mean error of 47% of the mean difference. The measurements have errors too, and those of different laboratories sometimes differ severalfold. On the 67 that all three have, the median errors are 25% in r²SCAN+rVV10, 26% in PBEsol and 19% in RPBE.", "Against 26 measured adsorption energies of metal atoms, nearly all on metals, r²SCAN+rVV10's median error is 26% (0.53 eV; always guessing the measured median gives 15%), and it binds too strongly in 21. That misses our mark of 10%.", "A harder search from other starts, begun on another potential, was made for 24 random cases of this sort. It changed none of 31 barriers by over 0.03 eV, and 2 more had a value in only one of the searches. Rearranged structures are only met by chance, and it met one over 0.1 eV below the usual search's lowest in 1 of those cases. In one its lowest site was 1.6 eV (20%) higher.", "In 15 random cases on flat metals, two more layers with a finer k-mesh and more vacuum changed barriers by a mean of 0.01 eV (2% of their mean size) and at most 0.03 eV, and adsorption energies by a mean of 0.04 eV (1% or less of their mean size) and at most 0.14 eV. In 1 case the larger cell gave no barrier. In one more the two cells' lowest sites were unlike structures, 2.8 eV apart.", "In 11 random cases on flat metals, a wider cell changed barriers by a mean of 0.01 eV (3% of their mean size) and at most 0.07 eV, and adsorption energies by a mean of 0.04 eV (1% of their mean size) and at most 0.11 eV. In one more the two cells' lowest sites were unlike structures, 1.1 eV apart."], "meanings": "An adsorption energy is from the clean slab and the free atom, and is negative where the atom binds. A barrier for hopping is the highest saddle on the lowest route that was found from the adatom's lowest site to a copy of it, less that site's energy. A structure counts as rearranged, and not as a site, if an atom of the slab has left its place, or if the adatom lies over 2 Å below where it would touch the slab from above (by covalent radii). In an exchange the adatom takes a surface atom's place, and that atom becomes the adatom. Its barrier also counts from the lowest site.", "doubts": ["Some of these results are doubtful; see the notes after them."], "energies_eV": {"barrier for hopping, in the easiest direction": {"r²SCAN+rVV10": 0.066, "PBEsol": 0.086, "RPBE": 0.035}, "barrier for exchange with a surface atom": {"r²SCAN+rVV10": 0.263, "PBEsol": 0.368, "RPBE": 0.079}, "adsorption energy": {"r²SCAN+rVV10": -4.602, "PBEsol": -5.437, "RPBE": -4.215}, "energy after an exchange, from the adatom's lowest site": {"r²SCAN+rVV10": -2.326}}, "not_found": ["The adsorption energy in the rearranged structure isn't given in r²SCAN+rVV10, as a structure that it uses has a whole endless row of the surface slid along, which only so small a cell allows."], "agreement_between_methods": ["The barrier for hopping spans 0.051 eV among these 3 methods, or 82% of their mean size.", "The adsorption energy spans 1.222 eV among these 3 methods, or 26% of their mean size.", "Of the easiest hop and exchange, the easiest hop is lower in r²SCAN+rVV10, PBEsol and RPBE.", "They agree on the sign of each energy that more than one of them gives."], "rates_per_second": {"about": "At 25, 100, 250 and 400 °C, for crossing one copy of that saddle from the site that its barrier counts from, by transition-state theory with no tunnelling or recrossing. Every method takes r²SCAN+rVV10's prefactors, which treat the adatom alone, on a held slab, as a quantum harmonic oscillator. The prefactors haven't been checked against measurements, and an error of 0.1 eV in a barrier changes a rate 49-fold at 25 °C and 5.6-fold at 400 °C.", "hopping, in the easiest direction": {"prefactor": "4.2e12, 4.1e12, 4.1e12, 4.1e12 (from vibrations of 4.1, 4.1 and 5.5 THz at the site, and 4.5 and 5.1 THz across the saddle)", "note": "The barrier is under 3 kT from 25 °C in r²SCAN+rVV10 and RPBE, and from 100 °C in PBEsol. The motion is then no longer by separate hops, and the rate is only a scale.", "r²SCAN+rVV10": "3.2e11, 5.3e11, 9.5e11, 1.3e12", "PBEsol": "1.5e11, 2.8e11, 6.1e11, 9.3e11", "RPBE": "1.1e12, 1.4e12, 1.9e12, 2.2e12", "fastest_over_slowest": "7.3, 4.9, 3.1, 2.4"}, "exchange with a surface atom": {"prefactor": "4.2e12, 4.1e12, 4.1e12, 4.1e12 (assumed to be that for hopping in the easiest direction, so these rates may be tenfold off or more)", "note": "The barrier is under 3 kT from 100 °C in RPBE. The motion is then no longer by separate hops, and the rate is only a scale.", "r²SCAN+rVV10": "1.5e8, 1.2e9, 1.2e10, 4.4e10", "PBEsol": "2.5e6, 4.4e7, 1.2e9, 7.2e9", "RPBE": "1.9e11, 3.5e11, 7.1e11, 1.0e12", "fastest_over_slowest": "7.7e4, 8.0e3, 6.1e2, 1.5e2"}}, "routes_in_r²SCAN+rVV10": {"barrier for hopping, in the easiest direction": "Routes of this height span the whole plane. On the corrected potential one of them has 2 moves, of 1.7 and 1.7 Å, and advances by (-1.4, -2.5) Å.", "barrier for exchange with a surface atom": "On the corrected potential the Au atom that is pushed out ends 3.4 Å from where the adatom was."}, "sites_and_saddles_in_r²SCAN+rVV10": {"lowest site": {"place": "an hcp hollow (above an atom of the second layer)", "nearest_neighbours_A": "3 Au at 2.55", "height_over_the_clean_slab's_outermost_atom_A": 1.67, "most_displaced_atom_of_the_slab": "Au, by 0.28 Å", "adatom's_Bader_charge_e": 1.6, "adatom's_Hirshfeld_moment_muB": 0.0, "change_in_the_work_function_eV": -1.17, "atoms_around_the_adatom_A": "Zr 0.00 0.00 0.00; Au 0.01 -1.95 -1.64; Au -1.69 0.98 -1.64; Au 1.70 0.98 -1.63; Au -2.87 -1.65 -1.63; Au 2.88 -1.66 -1.63; Au 0.00 3.32 -1.63; Au 0.01 0.00 -3.95"}, "saddle of the hop": {"energy_over_the_lowest_site_eV": 0.066, "place": "0.3 Å from a bridge", "nearest_neighbours_A": "2 Au at 2.54, 1 Au at 2.70, 1 Au at 3.04", "height_over_the_clean_slab's_outermost_atom_A": 1.73, "most_displaced_atom_of_the_slab": "Au, by 0.32 Å", "adatom's_Bader_charge_e": 1.58, "adatom's_Hirshfeld_moment_muB": 0.35, "cell's_moment_muB": 0.49, "change_in_the_work_function_eV": -1.18, "adatom's_rough_share_of_the_motion_along_the_path": 0.63, "atoms_around_the_adatom_A": "Zr 0.00 0.00 0.00; Au 1.18 -1.35 -1.81; Au -0.58 1.69 -1.81; Au -1.94 -1.12 -1.50; Au 2.29 1.32 -1.49; Au -0.50 -3.65 -1.71; Au -3.42 1.39 -1.71"}, "saddle of the exchange": {"energy_over_the_lowest_site_eV": 0.263, "nearest_neighbours_A": "1 Au at 2.50, 2 Au at 2.54", "height_over_the_clean_slab's_outermost_atom_A": 1.51, "most_displaced_atom_of_the_slab": "Au, by 1.57 Å, with its neighbours 1 Zr at 2.50 Å", "adatom's_Bader_charge_e": 1.76, "adatom's_Hirshfeld_moment_muB": 0.0, "change_in_the_work_function_eV": -0.92, "adatom's_rough_share_of_the_motion_along_the_path": 0.35, "atoms_around_the_adatom_A": "Zr 0.00 0.00 0.00; Au 0.00 -2.49 -0.22; Au -1.69 1.08 -1.56; Au 1.70 1.08 -1.56; Au -2.63 -1.56 -1.37; Au 2.64 -1.56 -1.37; Au 0.00 3.42 -1.49; Au 0.00 0.05 -3.74"}, "end of the exchange": {"energy_over_the_lowest_site_eV": -2.326, "nearest_neighbours_A": "1 Au at 2.67, 2 Au at 2.83, 3 Au at 2.88, 2 Au at 2.89, 2 Au at 3.03", "height_over_the_clean_slab's_outermost_atom_A": 0.01, "most_displaced_atom_of_the_slab": "Au, by 2.65 Å, with its neighbours 1 Zr at 2.67, 2 Au at 2.74 Å", "place": "in the place of the atom that it pushed out", "adatom's_Bader_charge_e": 1.91, "adatom's_Hirshfeld_moment_muB": 0.0, "change_in_the_work_function_eV": -0.24, "atoms_around_the_adatom_A": "Zr 0.00 0.00 0.00; Au 0.00 -1.71 2.06; Au -1.44 2.44 0.08; Au 1.44 2.44 0.08; Au 0.00 1.62 -2.38; Au -1.44 -0.87 -2.34; Au 1.44 -0.88 -2.34; Au -2.89 -0.02 0.04; Au 2.89 -0.02 0.04; Au -1.55 -2.60 -0.01; Au 1.55 -2.60 -0.02; Au -2.89 1.63 -2.39; Au 2.89 1.63 -2.39; Au 0.00 -3.40 -2.38"}, "other site 1": {"energy_over_the_lowest_site_eV": 0.028, "place": "an fcc hollow (above no atom of the second layer)", "nearest_neighbours_A": "3 Au at 2.56", "height_over_the_clean_slab's_outermost_atom_A": 1.73, "most_displaced_atom_of_the_slab": "Au, by 0.27 Å", "adatom's_Bader_charge_e": 1.59, "adatom's_Hirshfeld_moment_muB": 0.0, "change_in_the_work_function_eV": -1.21, "atoms_around_the_adatom_A": "Zr 0.00 0.00 0.00; Au 1.68 -0.97 -1.67; Au 0.00 1.94 -1.67; Au -1.68 -0.97 -1.67; Au 0.00 -3.32 -1.67; Au -2.88 1.66 -1.67; Au 2.88 1.66 -1.67"}, "rearranged structure": {"energy_over_the_lowest_site_eV": -1.7, "nearest_neighbours_A": "1 Au at 2.82, 1 Au at 2.84, 2 Au at 2.85, 2 Au at 2.86, 1 Au at 2.87, 1 Au at 2.88, 1 Au at 2.89", "height_over_the_clean_slab's_outermost_atom_A": -0.03, "most_displaced_atom_of_the_slab": "Au, by 2.69 Å, with its neighbours 1 Au at 2.68, 1 Au at 2.69, 1 Au at 2.71 Å", "adatom's_Bader_charge_e": 1.88, "adatom's_Hirshfeld_moment_muB": 0.0, "change_in_the_work_function_eV": -0.23, "atoms_around_the_adatom_A": "Zr 0.00 0.00 0.00; Au -2.81 -0.03 0.18; Au 1.40 0.85 -2.32; Au -0.02 -1.65 -2.32; Au 2.84 0.00 0.15; Au 1.43 -2.47 0.16; Au -1.50 0.85 -2.29; Au 1.42 2.49 0.16; Au -1.44 -2.49 0.15; Au -1.41 2.52 0.14; Au 2.88 -1.67 -2.33; Au -2.93 -1.65 -2.31; Au -0.02 3.36 -2.34"}}, "clean_surface": {"work_function_eV": {"r²SCAN+rVV10": 5.18, "PBEsol": 5.23, "RPBE": 4.95}, "top_layer's_d_band_centre_from_the_Fermi_level_eV": {"r²SCAN+rVV10": {"Au": -3.71}}}, "free_atom": {"moment_muB": {"r²SCAN+rVV10": 4.0, "PBEsol": 4.0, "RPBE": 2.0}, "note": "Each is that method's lowest state, while the real atom has 2 unpaired electrons (by ASE's table)."}, "notes_on_the_results": {"doubts": ["The search met a structure in which the atom has gone beneath the surface, or displaced or reacted with its atoms, and which is 1.70 eV lower in r²SCAN+rVV10. So any barriers are those of a metastable adatom, and the barrier to that structure, which wasn't calculated, may be lower."]}, "run_times": ["r²SCAN+rVV10 relaxation of a bulk metal in the DFT code (1 atoms): 8 s on 8 vCPUs (AMD EPYC).", "r²SCAN+rVV10 relaxation of a clean slab (64 atoms): 400 s on 16 vCPUs (AMD EPYC).", "search for sites and paths on the learned potential PET-MAD-S v1.6.0 (65 atoms): 150 s on 8 vCPUs (AMD EPYC).", "r²SCAN+rVV10 single points that steer the search in the DFT code, 5 runs (65 atoms): 15 to 16 s each on one H100.", "search for sites and paths on the learned potential PET-OMAD-S v1.0.0, corrected to the DFT points so far, 2 runs (65 atoms): 115 to 138 s each on 8 vCPUs (AMD EPYC, Intel Xeon).", "r²SCAN+rVV10 points that settle a minimum, and its search for lower states, in the DFT code, 4 runs (65 atoms): 31 to 38 s each on one H100.", "r²SCAN+rVV10 points that settle a saddle, and its search for lower states, in the DFT code, 2 runs (65 atoms): 43 to 61 s each on one H100.", "r²SCAN+rVV10 single point of a clean slab, with the search for lower states, in the DFT code (64 atoms): 299 s on 16 vCPUs (AMD EPYC).", "r²SCAN+rVV10 states of a free atom in the DFT code (1 atoms): 291 s on 8 vCPUs (AMD EPYC).", "r²SCAN+rVV10 single points for the adatom's vibrations in the DFT code, 2 runs (65 atoms): 26 to 50 s each on one H100.", "PBEsol relaxation of a bulk metal in the DFT code (1 atoms): 7 s on 8 vCPUs (AMD EPYC).", "PBEsol relaxation of a clean slab, 2 runs (64 atoms): 18 to 185 s each on 16 vCPUs (AMD EPYC).", "PBEsol single point of a clean slab, with the search for lower states, in the DFT code (64 atoms): 193 s on 16 vCPUs (AMD EPYC).", "PBEsol states of a free atom in the DFT code (1 atoms): 100 s on 8 vCPUs (AMD EPYC).", "PBEsol points that settle a minimum, and its search for lower states, in the DFT code, 2 runs (65 atoms): 45 to 52 s each on one H100.", "PBEsol points that settle a saddle, and its search for lower states, in the DFT code, 2 runs (65 atoms): 31 to 50 s each on one H100.", "RPBE relaxation of a bulk metal in the DFT code (1 atoms): 7 s on 8 vCPUs (AMD EPYC).", "RPBE relaxation of a clean slab, 2 runs (64 atoms): 19 to 195 s each on 16 vCPUs (AMD EPYC).", "RPBE single point of a clean slab, with the search for lower states, in the DFT code (64 atoms): 187 s on 16 vCPUs (AMD EPYC).", "RPBE states of a free atom in the DFT code (1 atoms): 22 s on 8 vCPUs (AMD EPYC).", "RPBE points that settle a minimum, and its search for lower states, in the DFT code, 2 runs (65 atoms): 34 to 40 s each on one H100.", "RPBE points that settle a saddle, and its search for lower states, in the DFT code, 2 runs (65 atoms): 41 to 56 s each on one H100."]}